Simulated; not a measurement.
{"formula": "C13H12ClN3O3S", "space_group": "P-1", "property": "refractive index and optical absorption", "method": {"name": "r²SCAN+rVV10 by independent particles, moved to HSE06's gap, without excitons, local fields, phonons or spin–orbit coupling", "program": "dft", "known_error": "In our tests on three crystals of molecules or rare-gas atoms the refractive index was 6 to 9% too high, partly because their relaxed cells are denser than the measured ones."}, "notes": ["Local fields, which are strong in a molecule or a molecular ion, would lower the index most along its bonds, and can halve the birefringence, though they hardly changed a carbonate's.", "The onsets rest on HSE06's gap, which is too narrow in such crystals, and leave out excitons, which lower a real edge and so take back much of that error, or reverse it. In our two tests, that gap lay 0.3 and 0.4 eV above the measured edge of absorption.", "Coordinates of k are in the reciprocal axes of the conventional cell.", "The remaining notes are on the crystal's structure and ground state.", "In a crystal of molecules, the gap in r²SCAN+rVV10 was typically 35 to 45% narrower than by G₀W₀ in our tests."], "values": {"refractive_index_at_long_wavelengths": 1.8, "electronic_permittivity": 3.23, "refractive_index_at_589_nm": 1.85, "refractive_index_at_589_nm_by_polarisation": {"at 60° from b": 1.75, "at 30° from a": 1.83, "at 41° from b": 1.96}, "birefringence_at_long_wavelengths": 0.192, "birefringence_at_589_nm": 0.215, "abbe_number": 20, "onset_of_direct_absorption_at_1_per_μm_eV": 4.18, "onset_above_band_gap_eV": 0.02, "onset_of_direct_absorption_at_10_per_μm_eV": 4.23, "direct_absorption_at_589_nm_per_μm": 0, "efficiency_of_an_ideal_solar_cell_0.5_μm_thick_by_direct_absorption_percent": 0.0}, "structure": {"cell": {"a": 7.79, "b": 9.253, "c": 9.997, "alpha": 90.12, "beta": 108.35, "gamma": 103.96}, "sites": [["C", "2i", 0.0074, 0.2937, 0.4162], ["C", "2i", 0.0316, 0.6549, 0.7197], ["C", "2i", 0.1081, 0.6959, 0.5034], ["C", "2i", 0.1867, 0.6004, 0.7764], ["C", "2i", 0.1894, 0.8967, 0.1136], ["C", "2i", 0.2046, 0.1494, 0.5743], ["C", "2i", 0.2139, 0.9492, 0.9891], ["C", "2i", 0.2245, 0.9972, 0.2278], ["C", "2i", 0.263, 0.6398, 0.5598], ["C", "2i", 0.2729, 0.1014, 0.9836], ["C", "2i", 0.303, 0.5939, 0.6962], ["C", "2i", 0.3053, 0.1947, 0.1037], ["C", "2i", 0.3871, 0.1079, 0.6012], ["H", "2i", 0.0616, 0.3415, 0.2203], ["H", "2i", 0.074, 0.729, 0.3968], ["H", "2i", 0.1868, 0.8735, 0.8979], ["H", "2i", 0.2011, 0.9582, 0.3244], ["H", "2i", 0.2175, 0.5638, 0.8825], ["H", "2i", 0.2441, 0.2484, 0.4003], ["H", "2i", 0.2885, 0.1468, 0.8871], ["H", "2i", 0.3502, 0.6278, 0.497], ["H", "2i", 0.3687, -0.0081, 0.627], ["H", "2i", 0.3849, 0.3767, 0.0032], ["H", "2i", 0.4418, 0.1245, 0.513], ["H", "2i", 0.4888, 0.1789, 0.6934], ["O", "2i", 0.1049, 0.1088, 0.6474], ["O", "2i", 0.4077, 0.4782, 0.3325], ["O", "2i", 0.4534, 0.396, 0.842], ["N", "2i", 0.1645, 0.2385, 0.4652], ["N", "2i", 0.2828, 0.1448, 0.2235], ["N", "2i", 0.3588, 0.3491, 0.0953], ["S", "2i", 0.4984, 0.4715, 0.2292], ["Cl", "2i", 0.1146, 0.7067, 0.1275]], "relaxed_in": "r²SCAN+rVV10", "starting_structure": "a measured one from the Crystallography Open Database"}, "ground_state": {"method": "r²SCAN+rVV10", "program": "dft", "energy_above_hull_meV_per_atom": 262, "magnetic_order": "none"}, "notes_on_the_results": {"notes": ["Every transition is moved up by 0.80 eV, which makes the least direct gap 4.18 eV, as in HSE06. That is also its band gap, to within 0.02 eV.", "The transition across r²SCAN+rVV10's least direct gap, at the zone-boundary point k = (0.5, −0.5, 0), is forbidden or nearly so: its Kane energy 2|p|²/m is under 0.01 eV. The first transition at that point whose mean Kane energy is 1 eV or more lies 0.54 eV higher. But absorption is strong just above that gap, so the transition across the least direct gap doesn't describe the edge.", "Some polarisation reaches 1 per μm at 4.18 eV, and at 4.31 eV all of them do, a spread of 0.13 eV. The first polarisation lies at 19° from a and the last at 30° from b, 83° apart.", "Up to 11 eV, the mean ε₂, smoothed by 0.1 eV, has peaks of 4.0 at 4.7 eV, 3.1 at 5.5 eV, 2.7 at 6.4 eV and 1.3 at 9.0 eV."]}, "run_times": {"this_property": ["HSE06 single point with band energies (66 atoms, 12 k-points, bands at 8 k-points): 57 s on 32 vCPUs (Intel Xeon).", "r²SCAN+rVV10 single point with independent-particle optics (66 atoms, 32 k-points, 270 bands, k·p interpolation between the k-points): 59 s on 16 vCPUs (Intel Xeon).", "r²SCAN+rVV10 single point with independent-particle optics (66 atoms, 32 k-points, 1 k-point for the optics, 93 empty bands): 48 s on 16 vCPUs (Intel Xeon).", "Together these used 59 vCPU-minutes."]}}